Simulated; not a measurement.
{"formula": "SrAu2O4", "space_group": "I4_1/a", "property": "infrared spectrum", "method": {"name": "r²SCAN, from the harmonic vibrations at Γ and the Born charges", "program": "dft", "known_error": "In our tests of r²SCAN on 200 measured infrared and Raman lines of 41 crystals, half of the frequencies were within 1.6% and nine in ten within 7%, soft ones worst, but no intensity was compared with a measurement."}, "notes": ["By symmetry, the optical modes are 3Ag + 4Bg + 4Eg, seen in Raman spectra alone; 6Au + 6Eu, seen in infrared spectra alone; and 6Bu, seen in neither.", "The lines are at their harmonic, transverse frequencies. Stability away from Γ wasn't calculated. Only some are described one by one, mostly the strongest. Intensities are areas, averaged over directions and for a mole of the formula as it's written. A relative one has the largest as 100, and is null where symmetry forbids the line. Brackets give the direction of the field that is absorbed. Only the main shares of the kinetic energy are given. A line with no motion named may still stretch bonds.", "The values leave out spin–orbit coupling.", "The remaining notes are on the crystal's structure and ground state.", "In our tests on compounds of Rh, Ir, Pd, Pt or Au with oxygen or a halogen, the gap in r²SCAN was typically 30 to 50% narrower than HSE06's, which may itself be too wide.", "With spin–orbit coupling a gap in r²SCAN is usually too narrow, so it needn't be nearer the real one than the gap without."], "values": {"infrared_active_lines": 12, "strongest_line_cm-1": 608, "its_intensity_km_per_mol": 1111, "total_intensity_km_per_mol": 2880, "highest_polar_longitudinal_frequency_cm-1": 674, "lines": [{"frequency_cm-1": 104, "symmetry": "Bu", "relative_intensity": null, "raman_active": false, "kinetic_energy": "Au 90%"}, {"frequency_cm-1": 107, "symmetry": "Au (∥ c)", "relative_intensity": 2, "raman_active": false, "kinetic_energy": "Au 65%, Sr 32%"}, {"frequency_cm-1": 129, "symmetry": "Eu (⊥ c)", "relative_intensity": 11, "raman_active": false, "kinetic_energy": "Sr 63%, Au 34%"}, {"frequency_cm-1": 130, "symmetry": "Au (∥ c)", "relative_intensity": 2, "raman_active": false, "kinetic_energy": "Sr 50%, Au 48%"}, {"frequency_cm-1": 336, "symmetry": "Eu (⊥ c)", "relative_intensity": 19, "raman_active": false, "kinetic_energy": "O 95%"}, {"frequency_cm-1": 345, "symmetry": "Au (∥ c)", "relative_intensity": 5, "raman_active": false, "kinetic_energy": "O 95%"}, {"frequency_cm-1": 544, "symmetry": "Eu (⊥ c)", "relative_intensity": 46, "raman_active": false, "kinetic_energy": "O 90%", "motion": "stretches Au–O"}, {"frequency_cm-1": 608, "symmetry": "Au (∥ c)", "relative_intensity": 100, "raman_active": false, "kinetic_energy": "O 90%", "motion": "stretches Au–O"}, {"frequency_cm-1": 612, "symmetry": "Eu (⊥ c)", "relative_intensity": 68, "raman_active": false, "kinetic_energy": "O 91%", "motion": "stretches Au–O"}, {"frequency_cm-1": 624, "symmetry": "Bg", "relative_intensity": null, "raman_active": true, "kinetic_energy": "O 100%", "motion": "stretches Au–O"}], "all_absorbing_lines_cm-1": [107, 120, 129, 130, 145, 192, 336, 345, 544, 566, 608, 612], "their_relative_intensities": [2, 1, 11, 2, 0, 2, 19, 5, 46, 2, 100, 68]}, "structure": {"origin_choice": 2, "cell": {"a": 6.212, "c": 10.189}, "sites": [["Sr", "4a", 0, 0.25, 0.125], ["Au", "8d", 0, 0, 0.5], ["O", "16f", 0.151, 0.4692, 0.3269]], "relaxed_in": "r²SCAN", "starting_structure": "a measured one from the Crystallography Open Database"}, "ground_state": {"method": "r²SCAN", "program": "dft", "energy_above_hull_meV_per_atom": 0, "magnetic_order": "none"}, "notes_on_the_results": {"notes": ["The Born charges, as means over directions and each element's atoms, are 2.66 for Sr, 2.01 for Au and −1.67 for O."]}, "run_times": {"this_property": ["r²SCAN DFPT Γ-point phonons, permittivity and Born charges with their ground state (14 atoms, 75 k-points, 144-point k-mesh for the field's response in a reduced basis): 4.6 min on 16 vCPUs (AMD EPYC)."]}}